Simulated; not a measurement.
{"formula": "Mo3Si", "space_group": "Pm-3n", "property": "the elastic constants, and the bulk, shear and Young's moduli, in HSE06", "method": {"name": "small strains in HSE06, starting from the crystal as relaxed in HSE06", "program": "dft", "run_in": "HSE06", "as_run": ["The DFT code strained the relaxed crystal in HSE06. Its stresses are corrected for a coarse k-mesh by runs of r²SCAN. r²SCAN has next to no gap there, so that correction is rough."], "in_general": "The crystal is relaxed in HSE06, with D3 dispersion if its ground state is in HSE06+D3 or has layers, chains or molecules, and strained slightly along each independent direction, in its magnetic order. Each cell's atoms are relaxed on a coarse k-mesh, and r²SCAN's change of stress on a fine one corrects for that, except in magnetic, correlated or nearly gapless insulators. The moduli are Hill's means at 0 K. The DFT code relaxes the crystal and each strained cell's atoms, and gives the stresses. Our own scripts combine them and fit the constants.", "caveats": ["Those differ slightly, which adds to the error of any difference between the runs, and can by itself fail a check."]}, "caution": "Some of these results are doubtful; see the notes after them.", "structure": {"cell": {"a": 4.856}, "sites": [["Mo", "6c", 0.25, 0, 0.5], ["Si", "2a", 0, 0, 0]], "relaxed_in": "HSE06", "starting_structure": "a measured one from the Crystallography Open Database"}, "values": {"bulk_modulus_in_HSE06_in_GPa": 282, "shear_modulus_in_HSE06_in_GPa": 150, "Young's_modulus_in_HSE06_in_GPa": 383}, "notes_on_the_results": {"notes": ["The DFT code strained the relaxed crystal in HSE06. Its stresses are corrected for a coarse k-mesh by runs of r²SCAN. r²SCAN has next to no gap there, so that correction is rough.", "Elastic constants in GPa (atoms relaxed under strains of about 2%): C₁₁ = 532, C₁₂ = 157, C₄₄ = 130.", "A polycrystal, by Hill's mean: bulk modulus 282 GPa, shear modulus 150 GPa, Young's modulus 383 GPa, Poisson's ratio 0.27.", "With 128 k-points on the coarse mesh in place of 125, the bulk and shear moduli are 284 and 152 GPa, and single strains' stiffnesses move by up to 2%.", "Held at the hybrid's lattice and not its own, and with its atoms relaxed, r²SCAN gives a bulk modulus of 286 GPa and a shear modulus of 148 GPa."], "on_the_method": {"caveats": ["With 128 k-points on the coarse mesh in place of 125, the bulk and shear moduli are 284 and 152 GPa, and single strains' stiffnesses move by up to 2%."]}}, "run_times": {"this_calculation": ["r²SCAN relaxation in a fixed cell for the elastic constants, 3 runs (8 atoms, 14×14×14 k-mesh): from 5 s (1 step) to 2.1 min (4 steps) on 16 vCPUs, summing to 3.1 min.", "HSE06 relaxation in a fixed cell for the elastic constants, 2 runs (8 atoms, 5×5×5 k-mesh, 5 steps): 1.8 to 4.7 min each on 16 vCPUs (Intel Xeon).", "r²SCAN single point for the elastic constants, 4 runs (8 atoms): from 17 s (5×5×5 k-mesh) to 19 s (128 k-points) on 4 vCPUs (Intel Xeon), summing to 71 s.", "r²SCAN single point for the elastic constants, 2 runs (8 atoms, 14×14×14 k-mesh): 18 to 39 s each on 16 vCPUs.", "HSE06 single point for the elastic constants, 2 runs (8 atoms, 128 k-points): 55 s to 2.0 min each on 16 vCPUs (Intel Xeon).", "Together these used 3.7 vCPU-hours."]}}